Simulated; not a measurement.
{"formula": "CaPtTeO6", "space_group": "P312", "property": "Seebeck coefficient against doping and temperature", "of": {"carriers": "electrons"}, "method": {"name": "Boltzmann equation at a constant relaxation time, on r²SCAN's bands with spin–orbit coupling", "program": "The DFT code and BoltzTraP2 26.3.1", "known_error": "In our only tests with gaps over 1 eV in r²SCAN, on three oxides and TiCoSb, whose gaps reach 2.2 eV, it fell short of all 14 measured coefficients, typically by a third."}, "notes": ["BoltzTraP2 interpolated the bands from 70 k-points that symmetry leaves distinct, and misses further points near the edges by about 1 meV.", "Each mass is that of one parabolic band with as many electrons and the same conductivity or Seebeck coefficient.", "The values without an axis are for grains of all orientations side by side.", "While one sign of carrier conducts, the coefficient depends on how the relaxation time changes with energy, and not on its length. The second set of values has scattering in proportion to the density of states, which in doped crystals missed measurements by more, nearly always falling short, and sometimes had the wrong sign.", "Doping only moves the Fermi level in the static crystal's bands, which is crude at 10²¹ per cm³. Phonon drag and polarons are left out, and whether the crystal can be so doped or so heated isn't calculated.", "The remaining notes are on the crystal's structure and ground state.", "In our tests on compounds of Rh, Ir, Pd, Pt or Au with oxygen or a halogen, the gap in r²SCAN was typically 30 to 50% narrower than HSE06's, which may itself be too wide."], "caution": "Some of these results are doubtful; see the notes after them.", "values": {"net_doping_per_cm3": [1e+18, 1e+19, 1e+20, 1e+21], "seebeck_coefficient_microvolt_per_K": {"300 K": [-647, -450, -260, -118], "600 K": [-759, -561, -365, -181], "900 K": [-804, -605, -407, -213]}, "seebeck_coefficient_with_scattering_by_density_of_states_microvolt_per_K": {"300 K": [-566, -369, -181, -48], "600 K": [-676, -478, -283, -116], "900 K": [-740, -542, -345, -162]}, "seebeck_coefficient_by_axis_microvolt_per_K": {"a": {"300 K": [-649, -452, -262, -119], "600 K": [-761, -563, -367, -183], "900 K": [-805, -607, -409, -215]}, "c": {"300 K": [-636, -439, -249, -111], "600 K": [-748, -550, -354, -172], "900 K": [-792, -594, -396, -202]}}, "conductivity_over_relaxation_time_1e18_per_ohm_m_s": {"300 K": [0.01, 0.1, 0.99, 9.0], "600 K": [0.0086, 0.086, 0.85, 7.9], "900 K": [0.0072, 0.072, 0.71, 6.7]}, "conductivity_over_relaxation_time_by_axis_1e18_per_ohm_m_s": {"a": {"300 K": [0.013, 0.13, 1.2, 12], "600 K": [0.011, 0.11, 1.1, 10], "900 K": [0.0093, 0.093, 0.92, 8.7]}, "c": {"300 K": [0.0049, 0.049, 0.47, 3.9], "600 K": [0.0038, 0.038, 0.37, 3.3], "900 K": [0.003, 0.03, 0.3, 2.8]}}, "fermi_level_above_the_conduction_band_bottom_eV": {"300 K": [-0.12, -0.06, 0.0, 0.1], "600 K": [-0.32, -0.2, -0.08, 0.06], "900 K": [-0.54, -0.36, -0.18, 0.01]}, "conductivity_mass_in_electron_masses": {"300 K": [2.8, 2.8, 2.8, 3.1], "600 K": [3.3, 3.3, 3.3, 3.6], "900 K": [3.9, 3.9, 4.0, 4.2]}, "seebeck_mass_in_electron_masses": {"300 K": [3.3, 3.3, 3.4, 4.4], "600 K": [3.9, 3.9, 4.0, 4.1], "900 K": [3.7, 3.7, 3.7, 3.6]}, "highest_power_factor_over_relaxation_time_1e10_W_per_m_K2_s": {"300 K": 13, "600 K": 26, "900 K": 30}, "doping_at_that_power_factor_per_cm3": {"300 K": 1e+21, "600 K": 1e+21, "900 K": 1e+21}, "seebeck_coefficient_at_that_power_factor_microvolt_per_K": {"300 K": -118, "600 K": -181, "900 K": -213}, "gap_of_these_bands_eV": 2.66}, "structure": {"cell": {"a": 5.204, "c": 5.017}, "sites": [["Ca", "1a", 0, 0, 0], ["Pt", "1d", "1/3", "2/3", 0.5], ["Te", "1f", "2/3", "1/3", 0.5], ["O", "6l", 0.3677, 0.0099, 0.7133]], "relaxed_in": "r²SCAN", "starting_structure": "a calculated one, made by putting other elements into a structure from the Materials Project or the Crystallography Open Database and relaxing it with the learned potential PET-OMat"}, "ground_state": {"method": "r²SCAN", "program": "dft", "energy_above_hull_meV_per_atom": 0, "magnetic_order": "none"}, "notes_on_the_results": {"notes": ["The bands have a gap of 2.66 eV, against a gap of 2.73 eV without spin–orbit coupling.", "Within 0.3 eV of their bottom, the conduction bands have minima at a point near k = (0.67, −0.33, 0.25) (2 valleys, in one spin–orbit branch) and at a point near k = (0.67, −0.33, 0.32) (2 valleys, in one spin–orbit branch, 0.09 eV higher). Here k is in the reciprocal axes of the conventional cell. Valleys with a barrier of under 15 meV between them count as one. Where the coupling parts the spins, a valley that is named for a point may lie beside it.", "The highest power factor is sought among the dopings of 10¹⁷ to 10²¹ per cm³ that give the coefficient the carriers' own sign, and leave the Fermi level within 0.5 eV of the gap. At 300, 600 and 900 K it is still rising at one of those limits."]}, "run_times": {"this_property": ["r²SCAN+SOC single point with band energies, 2 runs (9 atoms, 96 k-points): 15 s (bands at 58 k-points) and 16 s (bands at 52 k-points) on 16 vCPUs (Intel Xeon).", "BoltzTraP2, band interpolation and Boltzmann transport (9 atoms, 12 bands, 70 irreducible k-points): 8 s on 4 vCPUs (AMD EPYC).", "BoltzTraP2, band interpolation and search for valleys (9 atoms, 12 bands, 70 irreducible k-points): 2 s on 4 vCPUs (AMD EPYC).", "Together these used 8.9 vCPU-minutes."]}}